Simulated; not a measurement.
{"material": "ScSe on AlGaN₂(0001)", "family": "contacts to nitride semiconductors", "design": {"semiconductor": "AlGaN2", "face": "(0001)", "contact": "ScSe"}, "name": "ScSe on AlGaN₂(0001)", "semiconductor": "AlGaN2", "semiconductor_face": "(0001)", "contact": "ScSe", "contact_structure": "relaxed from COD 1537916", "contact_space_group": "Fm-3m", "spin": "none, so any magnetic order is left out", "terminating_element": null, "segregated_element": null, "method": "Periodic cells of alternating semiconductor and contact, each with two interfaces and its own orientation of the contact, which takes the strain. The learned potential PET-MAD chose each cell's endings and arrangement. Our DFT code then relaxed all but the semiconductor's middle in r²SCAN (PAW, 480 eV). A barrier joins r²SCAN's Fermi level to the bulk's HSE06 band edges through the electrostatic potential in that middle, with spin–orbit coupling in the valence edge. It is the named face's, and the interface energy is the mean of that face's and the opposite one's. The interface energy is against the bulk semiconductor and the strained contact, whose strain energy is the learned potential's, at the chemical potentials given, which are in the middle of any range that is left free, and against the pure element for any added atoms. That with no reservoir has each cell at the potentials that favour it least, of those that the two crystals allow with the difference between the two mixed elements held as given. A relaxation has settled once its forces are under 0.12 eV/Å and the next step promises under 0.03 eV, or once they are under 0.35 eV/Å and two steps have gained under 0.03 eV.", "check_against_measurements": {"summary": "This method failed its comparison with measurements on such contacts. Against published electron barriers of 13 contacts on GaN and AlN, it was 1.16 eV off (root mean square), though studies of n-type and p-type layers differ by more than that among themselves. Within one study, the difference between two contacts was 1.00 eV off, which is worse than the 0.42 eV of predicting none. AlGaN₂, BN, most compounds and interface energies are unchecked. That comparison came before the search was made to favour stoichiometric faces, and a rerun of most of its cases was still worse than predicting none. The calculated gaps of GaN and AlN are 3.15 and 5.61 eV, against a measured 3.43 (Liu et al., MRS Proceedings) and 6.02 (Physical Review B 82, 075208, 2010). So these values are this method's, and aren't known to be a real contact's.", "properties": {}}, "notes": ["across this face the ordered alloy is a stack of pure planes, and each face is tried with only three of its four endings, so which parent compound's layer the contact meets, and a surplus of up to a plane, needn't be a preference", "on this polar face the barrier is rough, as the potential's slope in the semiconductor's middle is followed in a straight line to the face", "every interface is clean and at 0 K; the search lets the outer 3 to 4 Å of each crystal mix, which for a reactive metal can take up most or all of the contact, as that may be only 11 Å thick", "the search is short and can miss the lowest arrangement, and the barriers have no image lowering or band bending", "the k-mesh is shifted to leave out the zone's centre, so states at a band's very edge aren't sampled; a negative barrier means that the Fermi level lies in the band, and its size is rough", "VASP supplied the band edges' small steps from the k-mesh to the true extrema, and the spin–orbit shift", "the two mixed elements' chemical potentials differ as the energies of formation of AlN and GaN do, or as nearly as the contact allows", "in choosing the cells, any more or less N than a stoichiometric face has was priced at whichever end of the semiconductor's range of chemical potentials favours it least", "AlGaN₂ is an ordered crystal, which stands for the alloy with equal parts", "the search could add or remove outer atoms, so the element that meets the contact needn't be the one that usually ends this face"], "caution": "Some of these results are doubtful; see the notes after them.", "electron_barrier_eV": 1.23, "hole_barrier_eV": 2.96, "hse06_band_gap_eV": 4.18, "interface_energy_J_per_m2": -0.38, "interface_energy_with_no_reservoir_J_per_m2": 0.68, "values_are": "means over the cells", "cells_without_a_result": 0, "barrier_standard_error_eV": 0.29, "barrier_standard_error_is": "from these cells' scatter", "chemical_potentials_against_the_elements_eV": {"Al": -2.6, "Ga": -0.65, "N": -0.65, "Sc": -1.82, "Se": -1.82}, "cells": [{"contact_face": "(111)", "contact_strains_percent": [-5.9, -5.9], "area_angstrom2": 34.3, "formula": "Al16Ga16N36Sc15Se12", "electron_barrier_eV": 0.94, "hole_barrier_eV": 3.24, "interface_energy_J_per_m2": -0.78, "rough_electron_barrier_at_the_opposite_face_eV": 0.97, "k_mesh": [6, 6, 1], "largest_force_eV_per_angstrom": 0.112, "relaxation_settled": true, "thickest_mixed_layer_angstrom": 0.5, "contact_atoms": 27, "contact_atoms_over_3.6_angstrom_from_the_semiconductors": 15, "structure_from_the_learned_potential": {"lattice_angstrom": [[6.291, 0.0, 0.0], [-3.145, 5.448, 0.0], [-1.041, -0.002, 36.978]], "species": ["Se", "Se", "Se", "Sc", "Sc", "N", "N", "N", "N", "Sc", "Ga", "Ga", "Ga", "N", "N", "N", "N", "Al", "Al", "Al", "Al", "N", "N", "N", "N", "Ga", "Ga", "Ga", "Ga", "N", "N", "N", "N", "Al", "Al", "Al", "Al", "N", "N", "N", "N", "Ga", "Ga", "Ga", "Ga", "N", "N", "N", "N", "Al", "Al", "Al", "Al", "N", "N", "N", "N", "Ga", "Ga", "Ga", "Ga", "N", "N", "N", "N", "Al", "Al", "Al", "Al", "N", "N", "N", "N", "Ga", "Sc", "Sc", "Sc", "Se", "Se", "Se", "Sc", "Sc", "Sc", "Se", "Se", "Se", "Sc", "Sc", "Sc", "Se", "Se", "Se", "Sc", "Sc", "Sc"], "cartesian_positions_angstrom": [[-0.507, 4.582, -13.991], [-0.508, 0.878, -13.987], [2.573, 2.727, -13.988], [-1.578, 2.734, -12.544], [1.574, 0.908, -11.953], [0.141, 0.057, -10.685], [1.553, 2.57, -10.684], [3.022, 0.092, -10.682], [-1.574, 2.724, -10.499], [1.573, 4.539, -10.131], [3.14, 1.826, -9.81], [-0.008, 1.806, -9.811], [-1.562, 4.538, -9.809], [1.573, 4.54, -7.949], [3.146, 1.82, -7.892], [-0.003, 1.813, -7.893], [-1.569, 4.538, -7.892], [0.02, 5.439, -7.312], [1.57, 2.746, -7.312], [3.127, 5.435, -7.312], [4.718, 2.724, -7.294], [-0.002, -0.001, -5.434], [-1.574, 2.725, -5.426], [3.146, 0.001, -5.433], [1.571, 2.726, -5.434], [1.572, 4.541, -4.752], [3.142, 1.816, -4.751], [-1.573, 4.544, -4.751], [0.002, 1.815, -4.751], [1.573, 4.54, -2.798], [3.145, 1.816, -2.798], [-1.573, 4.54, -2.798], [0.0, 1.816, -2.798], [0.0, 0.0, -2.226], [-1.573, 2.724, -2.226], [3.145, 0.0, -2.226], [1.573, 2.724, -2.226], [0.0, 0.0, -0.334], [-1.573, 2.724, -0.334], [3.145, 0.0, -0.334], [1.573, 2.724, -0.334], [1.573, 4.54, 0.334], [3.145, 1.816, 0.334], [-1.573, 4.54, 0.334], [0.0, 1.816, 0.334], [1.573, 4.54, 2.3], [3.145, 1.816, 2.3], [-1.573, 4.54, 2.3], [0.0, 1.816, 2.3], [0.0, 0.0, 2.872], [-1.573, 2.724, 2.872], [3.145, 0.0, 2.872], [1.573, 2.724, 2.872], [0.001, -0.001, 4.777], [-1.574, 2.727, 4.776], [3.142, -0.0, 4.777], [1.572, 2.724, 4.775], [1.572, 4.541, 5.416], [3.145, 1.817, 5.416], [-1.574, 4.541, 5.425], [-0.001, 1.816, 5.416], [-0.002, 1.814, 7.396], [3.148, 1.815, 7.396], [1.572, 4.542, 7.396], [-1.573, 4.54, 7.422], [6.28, 0.005, 7.946], [4.719, 2.712, 7.946], [3.155, 0.007, 7.946], [1.573, 2.724, 7.955], [1.572, 2.724, 9.829], [6.293, -0.007, 9.866], [4.722, 2.732, 9.867], [3.136, 0.001, 9.867], [-1.574, 4.542, 10.345], [0.02, 1.819, 10.744], [3.133, 1.834, 10.744], [1.562, 4.522, 10.744], [4.719, 0.906, 12.88], [1.573, 2.725, 12.94], [-1.572, 4.54, 12.918], [0.52, 0.888, 14.604], [3.688, 2.732, 14.598], [0.507, 4.554, 14.604], [2.619, 4.535, 16.257], [2.619, 0.918, 16.257], [-0.522, 2.724, 16.257], [1.568, 2.727, 17.941], [-1.568, 4.546, 17.938], [4.72, 0.904, 17.937], [0.524, 0.91, 19.632], [3.671, 2.727, 19.621], [0.524, 4.544, 19.626], [2.62, 4.53, 21.296], [2.635, 0.918, 21.296], [-0.534, 2.733, 21.298]]}, "structure_relaxed_in_r2scan": {"lattice_angstrom": [[6.291, 0.0, 0.0], [-3.145, 5.448, 0.0], [-1.053, 0.001, 36.913]], "species": ["Se", "Se", "Se", "Sc", "Sc", "N", "N", "N", "N", "Sc", "Ga", "Ga", "Ga", "N", "N", "N", "N", "Al", "Al", "Al", "Al", "N", "N", "N", "N", "Ga", "Ga", "Ga", "Ga", "N", "N", "N", "N", "Al", "Al", "Al", "Al", "N", "N", "N", "N", "Ga", "Ga", "Ga", "Ga", "N", "N", "N", "N", "Al", "Al", "Al", "Al", "N", "N", "N", "N", "Ga", "Ga", "Ga", "Ga", "N", "N", "N", "N", "Al", "Al", "Al", "Al", "N", "N", "N", "N", "Ga", "Sc", "Sc", "Sc", "Se", "Se", "Se", "Sc", "Sc", "Sc", "Se", "Se", "Se", "Sc", "Sc", "Sc", "Se", "Se", "Se", "Sc", "Sc", "Sc"], "cartesian_positions_angstrom": [[-0.498, 4.582, -13.944], [-0.503, 0.863, -13.938], [2.572, 2.728, -13.936], [-1.573, 2.727, -12.566], [1.573, 0.91, -11.984], [0.146, 0.06, -10.656], [1.55, 2.569, -10.656], [3.022, 0.097, -10.658], [-1.573, 2.725, -10.487], [1.573, 4.541, -10.151], [3.144, 1.831, -9.814], [-0.012, 1.808, -9.813], [-1.559, 4.535, -9.813], [1.573, 4.54, -7.943], [3.143, 1.82, -7.875], [-0.002, 1.812, -7.875], [-1.568, 4.54, -7.875], [0.021, 5.44, -7.32], [1.57, 2.747, -7.32], [3.128, 5.435, -7.32], [4.718, 2.724, -7.299], [-0.001, -0.002, -5.426], [-1.573, 2.724, -5.417], [3.148, 0.0, -5.426], [1.571, 2.726, -5.426], [1.573, 4.54, -4.758], [3.142, 1.816, -4.759], [-1.572, 4.543, -4.76], [0.002, 1.814, -4.76], [1.573, 4.54, -2.798], [3.145, 1.816, -2.798], [-1.573, 4.54, -2.798], [0.0, 1.816, -2.798], [0.0, 0.0, -2.226], [-1.573, 2.724, -2.226], [3.145, 0.0, -2.226], [1.573, 2.724, -2.226], [0.0, 0.0, -0.334], [-1.573, 2.724, -0.334], [3.145, 0.0, -0.334], [1.573, 2.724, -0.334], [1.573, 4.54, 0.334], [3.145, 1.816, 0.334], [-1.573, 4.54, 0.334], [0.0, 1.816, 0.334], [1.573, 4.54, 2.3], [3.145, 1.816, 2.3], [-1.573, 4.54, 2.3], [0.0, 1.816, 2.3], [0.0, 0.0, 2.872], [-1.573, 2.724, 2.872], [3.145, 0.0, 2.872], [1.573, 2.724, 2.872], [-0.0, -0.001, 4.767], [-1.574, 2.726, 4.767], [3.142, -0.0, 4.767], [1.571, 2.724, 4.765], [1.571, 4.54, 5.425], [3.144, 1.816, 5.425], [-1.574, 4.54, 5.431], [-0.001, 1.815, 5.425], [-0.004, 1.813, 7.386], [3.145, 1.816, 7.386], [1.568, 4.542, 7.386], [-1.575, 4.54, 7.405], [6.279, 0.003, 7.96], [4.718, 2.714, 7.959], [3.15, 0.006, 7.959], [1.57, 2.724, 7.967], [1.569, 2.724, 9.831], [6.284, -0.009, 9.856], [4.724, 2.725, 9.855], [3.136, 0.006, 9.856], [-1.576, 4.54, 10.383], [0.014, 1.813, 10.77], [3.136, 1.832, 10.766], [1.558, 4.526, 10.77], [4.713, 0.908, 12.879], [1.569, 2.723, 12.934], [-1.576, 4.541, 12.904], [0.523, 0.876, 14.614], [3.692, 2.747, 14.61], [0.49, 4.551, 14.616], [2.618, 4.532, 16.257], [2.619, 0.922, 16.255], [-0.532, 2.72, 16.256], [1.547, 2.73, 17.904], [-1.561, 4.559, 17.913], [4.72, 0.891, 17.909], [0.52, 0.911, 19.611], [3.665, 2.726, 19.613], [0.522, 4.543, 19.603], [2.599, 4.545, 21.304], [2.619, 0.897, 21.3], [-0.515, 2.735, 21.304]]}}, {"contact_face": "(100)", "contact_strains_percent": [-0.2, -4.0], "area_angstrom2": 42.8, "formula": "Al20Ga23N45Sc18Se18", "electron_barrier_eV": 1.51, "hole_barrier_eV": 2.67, "interface_energy_J_per_m2": 0.02, "rough_electron_barrier_at_the_opposite_face_eV": 0.81, "k_mesh": [6, 4, 1], "largest_force_eV_per_angstrom": 0.211, "relaxation_settled": false, "thickest_mixed_layer_angstrom": 0.0, "contact_atoms": 36, "contact_atoms_over_3.6_angstrom_from_the_semiconductors": 24, "structure_from_the_learned_potential": {"lattice_angstrom": [[0.0, 5.448, 0.0], [-7.864, -2.724, 0.0], [0.559, 1.152, 40.001]], "species": ["Sc", "Sc", "Sc", "Se", "Se", "Se", "Se", "Se", "Se", "Sc", "Sc", "Sc", "N", "N", "N", "N", "N", "Ga", "Ga", "Ga", "Ga", "Ga", "N", "N", "N", "N", "N", "Al", "Al", "Al", "Al", "Al", "N", "N", "N", "N", "N", "Ga", "Ga", "Ga", "Ga", "Ga", "N", "N", "N", "N", "N", "Al", "Al", "Al", "Al", "Al", "N", "N", "N", "N", "N", "Ga", "Ga", "Ga", "Ga", "Ga", "N", "N", "N", "N", "N", "Al", "Al", "Al", "Al", "Al", "N", "N", "N", "N", "N", "Ga", "Ga", "Ga", "Ga", "Ga", "Al", "N", "N", "N", "N", "N", "Al", "Al", "Al", "Al", "N", "N", "Ga", "N", "Ga", "N", "Ga", "N", "Sc", "Sc", "Sc", "Se", "Se", "Se", "Sc", "Sc", "Sc", "Se", "Se", "Se", "Sc", "Sc", "Sc", "Se", "Se", "Se", "Sc", "Sc", "Sc", "Se", "Se", "Se"], "cartesian_positions_angstrom": [[-2.624, 3.942, -16.136], [-5.24, 1.218, -16.131], [-7.864, -1.493, -16.163], [-7.865, 1.226, -16.131], [-2.621, 1.217, -16.105], [-5.245, -1.507, -16.092], [-7.859, -1.552, -13.455], [-5.202, 1.182, -13.399], [-2.653, 3.907, -13.4], [-5.292, 3.827, -12.375], [-2.56, 1.107, -12.372], [-7.86, 0.927, -12.011], [-1.527, 2.654, -10.664], [-6.339, -0.068, -10.661], [-4.722, 2.854, -10.558], [-3.144, 0.13, -10.559], [-0.002, 5.268, -10.574], [-0.002, 1.664, -9.882], [-4.702, -0.786, -9.801], [-3.163, 1.937, -9.801], [-1.641, 4.517, -9.853], [-6.225, 1.796, -9.851], [-3.146, 1.841, -7.892], [-4.717, -0.883, -7.893], [0.0, 1.787, -7.936], [-6.274, 1.804, -7.919], [-1.59, 4.527, -7.92], [-0.0, 5.43, -7.324], [-6.304, -0.006, -7.308], [-1.559, 2.718, -7.308], [-4.722, 2.737, -7.295], [-3.141, 0.013, -7.295], [-6.298, -0.001, -5.437], [-3.144, 0.005, -5.43], [-4.722, 2.729, -5.43], [-0.001, -0.005, -5.448], [-1.568, 2.723, -5.437], [-7.864, -0.914, -4.751], [-4.721, -0.902, -4.749], [-6.294, 1.815, -4.751], [-1.571, 4.539, -4.751], [-3.145, 1.822, -4.749], [-7.864, -0.908, -2.798], [-4.718, -0.908, -2.798], [-6.291, 1.816, -2.798], [-1.573, 4.54, -2.798], [-3.145, 1.816, -2.798], [-6.291, 0.0, -2.226], [-3.145, 0.0, -2.226], [-4.718, 2.724, -2.226], [0.0, 0.0, -2.226], [-1.573, 2.724, -2.226], [-6.291, 0.0, -0.334], [-3.145, 0.0, -0.334], [-4.718, 2.724, -0.334], [0.0, 0.0, -0.334], [-1.573, 2.724, -0.334], [-7.864, -0.908, 0.334], [-4.718, -0.908, 0.334], [-6.291, 1.816, 0.334], [-1.573, 4.54, 0.334], [-3.145, 1.816, 0.334], [-7.864, -0.908, 2.3], [-4.718, -0.908, 2.3], [-6.291, 1.816, 2.3], [-1.573, 4.54, 2.3], [-3.145, 1.816, 2.3], [-6.291, 0.0, 2.872], [-3.145, 0.0, 2.872], [-4.718, 2.724, 2.872], [0.0, 0.0, 2.872], [-1.573, 2.724, 2.872], [-6.3, -0.002, 4.772], [-3.139, -0.002, 4.772], [-4.72, 2.724, 4.885], [-0.017, 0.003, 4.776], [-1.558, 2.726, 4.776], [-7.861, -0.914, 5.427], [-4.719, -0.85, 5.392], [-6.349, 1.795, 5.39], [-1.577, 4.534, 5.425], [-3.089, 1.795, 5.389], [-4.718, 2.717, 7.457], [-1.58, 4.542, 7.391], [0.009, 1.817, 7.396], [-4.718, -0.892, 7.431], [-3.123, 1.803, 7.428], [-6.311, 1.803, 7.429], [-3.126, -0.017, 7.993], [-6.309, -0.016, 7.997], [-1.541, 2.742, 7.969], [-0.031, 0.015, 7.972], [-1.539, 2.736, 9.84], [-0.042, 0.0, 9.844], [-3.065, 1.811, 10.458], [-3.147, 0.003, 9.905], [-6.375, 1.809, 10.473], [-6.29, 0.002, 9.911], [-4.718, -0.825, 10.566], [-4.718, 2.707, 10.7], [0.0, 1.754, 10.895], [-1.587, 4.48, 10.916], [-4.703, 2.583, 12.934], [-7.375, 2.342, 12.819], [-2.028, 2.331, 12.814], [-4.649, -0.226, 12.962], [-7.34, 2.343, 15.708], [-2.044, 2.342, 15.713], [-4.694, -0.354, 15.77], [-4.693, 2.372, 15.639], [-7.31, -0.377, 15.581], [-2.078, -0.377, 15.598], [-4.688, 2.362, 18.376], [-2.063, -0.366, 18.347], [-7.313, -0.366, 18.33], [-2.07, 2.358, 18.401], [-7.311, 2.358, 18.392], [-4.69, -0.362, 18.434], [-4.685, -0.354, 21.156], [-2.063, 2.366, 21.138], [-7.308, 2.367, 21.122], [-2.067, -0.358, 21.128], [-7.308, -0.357, 21.11], [-4.687, 2.368, 21.136]]}, "structure_relaxed_in_r2scan": {"lattice_angstrom": [[0.0, 5.448, 0.0], [-7.864, -2.724, 0.0], [0.915, 1.226, 40.077]], "species": ["Sc", "Sc", "Sc", "Se", "Se", "Se", "Se", "Se", "Se", "Sc", "Sc", "Sc", "N", "N", "N", "N", "N", "Ga", "Ga", "Ga", "Ga", "Ga", "N", "N", "N", "N", "N", "Al", "Al", "Al", "Al", "Al", "N", "N", "N", "N", "N", "Ga", "Ga", "Ga", "Ga", "Ga", "N", "N", "N", "N", "N", "Al", "Al", "Al", "Al", "Al", "N", "N", "N", "N", "N", "Ga", "Ga", "Ga", "Ga", "Ga", "N", "N", "N", "N", "N", "Al", "Al", "Al", "Al", "Al", "N", "N", "N", "N", "N", "Ga", "Ga", "Ga", "Ga", "Ga", "Al", "N", "N", "N", "N", "N", "Al", "Al", "Al", "Al", "N", "N", "Ga", "N", "Ga", "N", "Ga", "N", "Sc", "Sc", "Sc", "Se", "Se", "Se", "Sc", "Sc", "Sc", "Se", "Se", "Se", "Sc", "Sc", "Sc", "Se", "Se", "Se", "Sc", "Sc", "Sc", "Se", "Se", "Se"], "cartesian_positions_angstrom": [[-2.623, 3.76, -16.128], [-5.245, 1.033, -16.137], [-7.852, -1.686, -16.119], [-7.861, 1.037, -16.057], [-2.621, 1.032, -16.022], [-5.238, -1.691, -16.012], [-7.865, -1.728, -13.376], [-5.242, 0.971, -13.366], [-2.622, 3.698, -13.363], [-5.235, 3.567, -12.494], [-2.629, 0.845, -12.491], [-7.858, 0.878, -12.016], [-1.496, 2.692, -10.562], [-6.364, -0.032, -10.562], [-4.735, 2.826, -10.555], [-3.125, 0.102, -10.554], [0.002, 5.284, -10.499], [0.001, 1.672, -9.855], [-4.72, -0.801, -9.864], [-3.14, 1.924, -9.863], [-1.62, 4.519, -9.83], [-6.239, 1.795, -9.829], [-3.147, 1.838, -7.904], [-4.714, -0.887, -7.905], [0.001, 1.788, -7.882], [-6.271, 1.808, -7.873], [-1.59, 4.533, -7.874], [0.001, 5.43, -7.315], [-6.295, -0.009, -7.316], [-1.566, 2.716, -7.316], [-4.712, 2.741, -7.315], [-3.148, 0.017, -7.315], [-6.292, -0.003, -5.424], [-3.146, 0.007, -5.424], [-4.716, 2.731, -5.424], [0.001, -0.008, -5.422], [-1.57, 2.721, -5.424], [-7.863, -0.914, -4.758], [-4.718, -0.904, -4.755], [-6.288, 1.814, -4.759], [-1.574, 4.538, -4.759], [-3.144, 1.82, -4.756], [-7.864, -0.908, -2.798], [-4.718, -0.908, -2.798], [-6.291, 1.816, -2.798], [-1.573, 4.54, -2.798], [-3.145, 1.816, -2.798], [-6.291, 0.0, -2.226], [-3.145, 0.0, -2.226], [-4.718, 2.724, -2.226], [0.0, 0.0, -2.226], [-1.573, 2.724, -2.226], [-6.291, 0.0, -0.334], [-3.145, 0.0, -0.334], [-4.718, 2.724, -0.334], [0.0, 0.0, -0.334], [-1.573, 2.724, -0.334], [-7.864, -0.908, 0.334], [-4.718, -0.908, 0.334], [-6.291, 1.816, 0.334], [-1.573, 4.54, 0.334], [-3.145, 1.816, 0.334], [-7.864, -0.908, 2.3], [-4.718, -0.908, 2.3], [-6.291, 1.816, 2.3], [-1.573, 4.54, 2.3], [-3.145, 1.816, 2.3], [-6.291, 0.0, 2.872], [-3.145, 0.0, 2.872], [-4.718, 2.724, 2.872], [0.0, 0.0, 2.872], [-1.573, 2.724, 2.872], [-6.306, -0.0, 4.763], [-3.158, 0.0, 4.759], [-4.732, 2.723, 4.77], [-0.013, 0.0, 4.76], [-1.582, 2.72, 4.756], [-7.88, -0.91, 5.437], [-4.732, -0.903, 5.427], [-6.312, 1.814, 5.432], [-1.586, 4.534, 5.425], [-3.152, 1.816, 5.428], [-4.745, 2.72, 7.92], [-1.602, 4.531, 7.366], [-0.03, 1.813, 7.394], [-4.743, -0.901, 7.39], [-3.163, 1.818, 7.383], [-6.331, 1.81, 7.398], [-3.148, 0.002, 7.961], [-6.329, -0.01, 7.972], [-1.595, 2.731, 8.005], [-0.061, -0.002, 7.983], [-1.598, 2.701, 9.876], [-0.097, -0.046, 9.855], [-3.2, 1.803, 10.59], [-3.144, 0.002, 9.833], [-6.346, 1.827, 10.416], [-6.302, 0.003, 9.887], [-4.708, -0.883, 10.413], [-4.783, 2.746, 9.836], [-0.016, 1.746, 10.834], [-1.665, 4.448, 10.92], [-4.246, 2.3, 13.094], [-6.983, 2.386, 12.776], [-1.519, 2.413, 13.038], [-4.202, -0.433, 12.865], [-6.903, 2.21, 15.494], [-1.662, 2.277, 15.571], [-4.29, -0.477, 15.532], [-4.286, 2.244, 15.742], [-6.897, -0.499, 15.768], [-1.665, -0.452, 15.788], [-4.312, 2.248, 18.449], [-1.682, -0.465, 18.545], [-6.936, -0.479, 18.528], [-1.69, 2.258, 18.48], [-6.933, 2.246, 18.437], [-4.309, -0.475, 18.456], [-4.324, -0.472, 21.299], [-1.694, 2.248, 21.281], [-6.951, 2.261, 21.256], [-1.706, -0.474, 21.245], [-6.942, -0.466, 21.236], [-4.323, 2.253, 21.198]]}}], "notes_on_the_results": {"notes": ["in cell 1 the two interfaces together hold much more N than the semiconductor's formula gives, as the search could add and remove atoms; a real contact with less N to draw on could have another barrier", "the relaxation of cell 2 stopped before it had settled, so those values aren't a fully relaxed interface's", "a negative interface energy may mean that the two crystals gain by reacting, or may come from where a free chemical potential was put in its range. The barrier is that of the arrangements found, and another search could give a different one", "the search could add or remove atoms at the chemical potentials given, as if from a reservoir, and the interface energy includes what that gained; had the two crystals been their only source, with pure elements left over or the alloy's proportions shifted, the same cells would give 0.68 J/m², or less if those elements reacted in turn"]}, "run_times": ["structure search with the learned potential PET-MAD, 2 runs (95 to 124 atoms): 545 to 607 s each on 16 vCPUs (AMD EPYC).", "r²SCAN relaxation in our DFT code, 2 runs (95 to 124 atoms): 337 to 972 s each on 16 vCPUs (Intel Xeon).", "r²SCAN single point in our DFT code (95 atoms): 649 s on 16 vCPUs (Intel Xeon).", "r²SCAN single point in our DFT code (124 atoms): 298 s on 16 vCPUs (Intel Xeon)."]}